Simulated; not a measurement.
{"material": "rock-salt MgO with 2 Be for Mg in 16 formula units, with its cations in a quasi-random order, as a (111) film at −1% biaxial strain", "wanted": "its permittivity, soft modes and gap, as a capacitor's dielectric", "series": ["rock-salt MgO with n times 1 Be for Mg, with its cations in a quasi-random order, as a (111) film at −1% biaxial strain: the share changes", "rock-salt MgO with 2 Be for Mg in 16 formula units, with its cations in a quasi-random order, as a (hkl) film at −1% biaxial strain: the film's plane changes", "rock-salt MgO with 2 Be for Mg in 16 formula units, with its cations in a quasi-random order, as a (111) film under biaxial strain: the strain changes"], "method": "Plane-wave PAW DFT in VASP 6.6.1 (a patched build, r10), at 0 K and without spin, in a neutral periodic cell, Mg₁₄Be₂O₁₆. It has a cutoff of 600 eV, mostly the GW potentials, a correction for Pulay stress, and 16 k-points, moved a quarter of a step off Γ. Its cations' order is the one in that cell whose pair correlations are nearest to a random alloy's. The learned potential PET-MAD searched for distortions from 33 shaken starts, and PBEsol relaxed its lowest 2 minima and went on from the lowest. As each Be can leave its site in many ways, the stress-free cell at first had three searches, of which a later one replaced the first only if PBEsol put it 3 meV per formula unit lower. Each functional relaxed the atoms and the lattice itself, and went on downhill wherever a vibration at Γ was unstable, alone or with a strain, whose stiffness was taken from the learned potential. So only distortions with this cell's period were tried. PBEsol then relaxed the cell again from the lowest minimum of at least eight more searches, each four times as long as the first and from another seed. None ended in another form of this phase that was clearly lower. Lower forms may remain. The film is a bulk cell with no surfaces, which can stretch and shear out of its plane. Its strain is counted from the stress-free cell's lattice in the same functional, with the shear that its dopants' order gives it, and is positive in tension. Force constants are by central differences: along all 93 directions in PBEsol, and along the soft and polar ones (10 in r²SCAN+rVV10 and 14 in the LDA) in the others, with PBEsol's between the rest. Optical permittivities and Born charges are by perturbation theory, which VASP doesn't have for meta-GGAs. So each permittivity that is labelled r²SCAN+rVV10 has that functional's structure and forces, but PBEsol's optical part and Born charges on that structure. For fields of 1 MV/cm, the atoms are relaxed at fixed strain under the field's forces on their zero-field Born charges, with the symmetry that the field leaves. Gaps are on a finer mesh through Γ. A hybrid's is for the r²SCAN+rVV10 structure, as PBEsol's gap there plus the hybrid's change from it on a coarse mesh. The dielectric-dependent hybrid is PBE0 with its share of exact exchange set to 1 over PBEsol's mean optical permittivity there.", "definitions": "Permittivities are relative and at fixed strain, for one domain with classical ions at 0 K, and have no part from moving walls, hopping defects or carriers. a, b and c are the conventional axes of the ideal rock-salt structure, as this cell deforms them. Where it shears them, values along a, b and c are along the three perpendicular directions that lie nearest to them. A mean is a third of the trace. A numerical range is for every force constant being 0.1 eV/Å² stiffer or softer, and a permittivity is given as over a value where a direction that carries a dipole is too flat to resolve. The permittivity between two fields is the change in electric displacement over the change in field, each applied to the relaxed cell. An axis's soft mode is the lowest transverse vibration that gives at least a tenth of the ions' permittivity along it, or else the one that gives most. Where several give about a tenth, a slight change in the forces can change which that is. Even with no strain, a film's plane can split equal vibrations, and so their share. A negative frequency is an imaginary one. A polar distortion is one that allows a polarisation which the ions on their ideal sites wouldn't, and may be only a dopant's off-centring. Shifts are from the nearest ideal sites, less the anions' mean shift. Their polarisation has no part from the electrons, and includes that of the atoms that move around a dopant or vacancy, which isn't ferroelectricity. Space groups hold within 0.012 Å, and coordinations are Hoppe's effective ones. A cell's framework is the bonds of the cations on Mg's sites, up to 1.3 times each one's mean length. The cell counts as its phase while it keeps most of the ideal framework's bonds, gains few others, and keeps roughly its shape, so it may be tilted, distorted, or rebuilt around a dopant.", "known_errors": ["Against measurements, where the first method is judged by marks that were set beforehand. In these checks alone, a cell with any polar distortion counts as having a 1/ε of 0, since none of the measured crystals is ferroelectric.", "1/ε of rock-salt oxides at room temperature, in r²SCAN+rVV10, PBEsol and the LDA: 4 values are off by a mean 20%, 32% and 29%, or with signs −18%, −32% and −27% (mark 20%). That passes.", "1/ε between undoped oxides or their axes, in r²SCAN+rVV10, PBEsol and the LDA: 20 changes are off by 23%, 24% and 26% of their mean size (mark 50%); the sign is right in 20, 20 and 20 of 20 (mark 80%). That passes. Scored again afterwards, with each polar cell's own permittivity: 20 changes are off by 24%, 26% and 26% of their mean size; the sign is right in 20, 19 and 20 of 20.", "1/ε with doping or alloying, in rutile, perovskites and MgO, where Al in rutile has only a sign, in r²SCAN+rVV10, PBEsol and the LDA: 7 changes are off by 132%, 122% and 136% of their mean size (mark 50%); the sign is right in 8, 5 and 7 of 10 (mark 80%). That misses. Scored again afterwards, with each polar cell's own permittivity: 7 changes are off by 62%, 72% and 63% of their mean size; the sign is right in 8, 6 and 7 of 10.", "Anatase's soft mode under strain, with no measurement on strained rutile, in r²SCAN+rVV10, PBEsol and the LDA: 3 changes are off by 113%, 121% and 62% of their mean size (mark 50%); the sign is right in 3, 3 and 3 of 3 (mark 100%). That misses.", "The permittivity in a field has no check against measurements for such oxides.", "Undoped oxides' soft modes at room temperature, in r²SCAN+rVV10, PBEsol and the LDA: 11 values are off by a mean 17%, 27% and 15%, or with signs −14%, −27% and −9% (mark 15%). That misses.", "Lattice constants from rutile to RuO₂, IrO₂ and SnO₂, in r²SCAN+rVV10, PBEsol and the LDA: 6 changes are off by 10%, 17% and 16% of their mean size (mark 20%); the sign is right in 6, 6 and 6 of 6 (mark 100%). That passes.", "Undoped oxides' lattice constants at room temperature, in r²SCAN+rVV10, PBEsol and the LDA: 12 values are off by a mean 0.2%, 0.3% and 1.2%, or with signs −0.2%, −0.3% and −1.2% (mark 0.5%). That passes.", "Undoped oxides' optical permittivity, which for the first method is PBEsol's on its structure, in r²SCAN+rVV10, PBEsol and the LDA: 7 values are off by a mean 15%, 16% and 15%, or with signs 15%, 16% and 15% (mark 10%). That misses.", "Undoped oxides' gaps, mostly optical ones, in HSE06, the dielectric-dependent hybrid, r²SCAN+rVV10, PBEsol and the LDA: 18 values are off by a mean 8%, 6%, 29%, 42% and 40%, or with signs −2.6%, 3.0%, −29%, −42% and −40% (mark 10%); 11 changes are off by 38%, 20%, 38%, 48% and 43% of their mean size (mark 50%); the sign is right in 10, 11, 10, 9 and 10 of 11 (mark 80%). That passes.", "Measured films of about Mg₁₃Be₃O₁₆ have a permittivity of 18 (Lee and others), nearly twice MgO's, which this method misses: r²SCAN+rVV10 gives about 9.6, against MgO's 9.5.", "A finer k-mesh moved a soft mode's force constant by up to 0.1 eV/Å² in rutile, anatase and SrTiO₃, which is about 3% of a permittivity of 100, and 30% of one of 1,000. Equivalent axes can differ by as much. Four cases were repeated whole on finer meshes, which moved their gaps by under 1%.", "In the first 63 repeats in Quantum ESPRESSO, with other potentials, PBEsol's 1/ε differed by a median 3%. Soft crystals differed more: KTaO₃'s permittivity was about 330 here and 2,500 there, and BaO's 109 and 75.", "A doped cell is one arrangement, and not an average over them. So the arrangement, and the cell's shape, can decide the sign of a change, and of a trend with the share.", "The learned potential slightly favours polar forms. Of the first 135 cells that were searched again from another seed, two ended lower, by 1 and 4 meV per formula unit. "], "static_permittivity_normal_to_the_film": {"r²SCAN+rVV10": 9.3, "PBEsol": 9.9, "LDA": 9.47}, "static_permittivity_along_a_b_c": {"r²SCAN+rVV10": [10.0, 9.26, 9.32], "PBEsol": [10.7, 9.91, 9.97], "LDA": [10.3, 9.5, 9.56]}, "mean_static_permittivity": {"r²SCAN+rVV10": 9.53, "PBEsol": 10.2, "LDA": 9.79}, "principal_static_permittivities": {"r²SCAN+rVV10": [8.92, 9.66, 10.0], "PBEsol": [9.5, 10.4, 10.7], "LDA": [9.04, 10.0, 10.3]}, "optical_permittivity_along_a_b_c": {"PBEsol on the r²SCAN+rVV10 structure": [3.19, 3.17, 3.17], "PBEsol": [3.21, 3.19, 3.19], "LDA": [3.15, 3.13, 3.13]}, "normal to the film": {"static_permittivity's_numerical_range": {"r²SCAN+rVV10": [9.25, 9.35], "PBEsol": [9.84, 9.97], "LDA": [9.42, 9.54]}, "permittivity_between_fields_of_±1_MV_per_cm": {"r²SCAN+rVV10": 9.3, "PBEsol": 9.9, "LDA": 9.49}, "polarisation_gained_in_each_field_uC_per_cm2": {"r²SCAN+rVV10": [0.74, 0.74], "PBEsol": [0.79, 0.79], "LDA": [0.75, 0.75]}, "energy_stored_in_each_field_J_per_cm3": {"r²SCAN+rVV10": [0.37, 0.37], "PBEsol": [0.39, 0.4], "LDA": [0.38, 0.38]}}, "soft_mode_along_a_b_c_per_cm": {"r²SCAN+rVV10": [398, 475, 473], "PBEsol": [381, 455, 454], "LDA": [396, 405, 477]}, "its_share_of_the_ions'_permittivity": {"r²SCAN+rVV10": [0.12, 0.19, 0.16], "PBEsol": [0.16, 0.18, 0.21], "LDA": [0.3, 0.11, 0.14]}, "the_cell's_lowest_and_highest_optical_vibration_per_cm": {"PBEsol": [200, 829]}, "gap_eV": {"r²SCAN+rVV10": 5.65, "PBEsol": 4.6, "LDA": 5.0, "HSE06": 6.59, "dielectric-dependent hybrid": 8.01}, "dielectric-dependent_hybrid's_share_of_exact_exchange": 0.315, "space_group": {"r²SCAN+rVV10": "P1, with a polar distortion", "PBEsol": "P1, with a polar distortion", "LDA": "P1, with a polar distortion"}, "a_b_c_A": {"r²SCAN+rVV10": [4.152, 4.14, 4.141], "PBEsol": [4.171, 4.162, 4.162], "LDA": [4.116, 4.113, 4.113]}, "angles_deg": {"r²SCAN+rVV10": [90.1, 89.5, 89.6], "PBEsol": [90.0, 89.5, 89.6], "LDA": [90.0, 89.5, 89.6]}, "volume_per_formula_unit_A3": {"r²SCAN+rVV10": 17.79, "PBEsol": 18.06, "LDA": 17.41}, "mean_polar_shift_of_Mg_along_a_b_c_A": {"r²SCAN+rVV10": [0.01, -0.025, 0.025], "PBEsol": [0.01, -0.026, 0.026], "LDA": [0.008, -0.024, 0.024]}, "polarisation_of_the_ions'_shifts_by_formal_charges_uC_per_cm2": {"r²SCAN+rVV10": 18.9, "PBEsol": 18.3, "LDA": 17.7}, "as_a_film": {"normal_along_a_b_c": [0.57, 0.58, 0.58], "mean_stress_in_the_plane_GPa": {"r²SCAN+rVV10": -3.8, "PBEsol": -3.5, "LDA": -3.8}, "energy_over_the_stress-free_cell_meV_per_formula_unit": {"r²SCAN+rVV10": 4.3, "PBEsol": 3.9, "LDA": 4.1}}, "what_explains_them_in_r²SCAN+rVV10": {"by_element": {"Be": {"mean_bond_A": 1.634, "shortest_bond_A": 1.597, "coordination": 3.0, "largest_shift_A": 0.74, "mean_PBEsol_born_charge_along_a_b_c_e": [2.01, 1.95, 1.96]}, "Mg": {"mean_bond_A": 2.072, "shortest_bond_A": 1.982, "coordination": 5.9, "largest_shift_A": 0.11, "mean_PBEsol_born_charge_along_a_b_c_e": [1.96, 1.96, 1.96]}, "O": {"largest_shift_A": 0.19, "mean_PBEsol_born_charge_along_a_b_c_e": [-1.96, -1.96, -1.96]}}, "framework's_bonds": {"ideal": 96, "lost": 6, "new": 0}, "valence_edge": {"over_the_mean_potential_at_the_oxygen_cores_eV": 121.53, "elements'_shares": {"O": 0.97}}, "conduction_edge": {"over_the_mean_potential_at_the_oxygen_cores_eV": 127.18, "elements'_shares": {"O": 0.5, "Mg": 0.39, "Be": 0.12}}}, "changes": {"from": "rock-salt MgO with 2 Be for Mg in 16 formula units, with its cations in a quasi-random order, as a (111) film at 0% biaxial strain", "1000 over the static permittivity normal to the film": {"r²SCAN+rVV10": 2.2, "PBEsol": 2.0, "LDA": 1.1, "methods_agree_on_the_sign": "yes"}, "1000 over the mean static permittivity": {"r²SCAN+rVV10": 1.9, "PBEsol": 1.5, "LDA": 0.5, "methods_agree_on_the_sign": "too close to tell"}, "the permittivity between fields of ±1 MV/cm normal to the film": {"r²SCAN+rVV10": -0.2, "PBEsol": -0.2, "LDA": -0.1, "methods_agree_on_the_sign": "too close to tell"}, "the gap, in eV": {"r²SCAN+rVV10": 0.15, "PBEsol": 0.14, "LDA": 0.15, "HSE06": 0.15, "dielectric-dependent hybrid": 0.17, "methods_agree_on_the_sign": "yes"}}, "r²SCAN+rVV10_structure": {"cell_A": [[4.18, 4.154, 4.16], [4.147, 4.16, -4.122], [-4.156, 4.126, -4.164]], "fractional_positions": {"Be": "0.2489 0.9199 0.7520; 0.2508 0.2357 0.9098", "Mg": "0.0101 0.2536 0.2503; 0.0046 0.0059 0.0033; 0.9944 0.7413 0.7575; 0.9985 0.5009 0.4927; 0.5018 0.2496 0.7446; 0.2499 0.4974 0.2441; 0.2501 0.7478 0.4968; 0.4898 0.0141 0.4891; 0.7452 0.0075 0.2530; 0.7602 0.2509 0.5101; 0.7553 0.5025 0.7578; 0.4951 0.7609 0.2481; 0.5058 0.4864 0.0130; 0.7393 0.7613 0.9996", "O": "0.0221 0.9900 0.5268; 0.0149 0.2540 0.7628; 0.9826 0.5185 0.9995; 0.4868 0.0181 0.9991; 0.2499 0.9941 0.2575; 0.5035 0.5040 0.5050; 0.9968 0.7573 0.2519; 0.2498 0.4765 0.7658; 0.2505 0.2601 0.4928; 0.5169 0.2518 0.2661; 0.7521 0.0032 0.7550; 0.4764 0.7628 0.7548; 0.2499 0.7619 0.9829; 0.7482 0.5049 0.2532; 0.7517 0.2529 0.0034; 0.7482 0.7543 0.5017"}}, "run_times": ["a search with the learned potential PET-MAD, 11 runs (32 atoms): 86 to 312 s each on 16 vCPUs (AMD EPYC).", "a search with the learned potential PET-MAD, 9 runs (32 atoms): 117 to 192 s each on 32 vCPUs (AMD EPYC, Intel Xeon).", "PBEsol relaxation in VASP, 12 runs (32 atoms): 47 to 164 s each on 32 vCPUs (AMD EPYC, Intel Xeon).", "PBEsol forces on displaced atoms in VASP, 22 runs (32 atoms): 292 to 628 s each on 32 vCPUs (AMD EPYC, Intel Xeon).", "r²SCAN+rVV10 relaxation in VASP, 2 runs (32 atoms): 678 to 1,277 s each on 32 vCPUs (AMD EPYC, Intel Xeon).", "PBEsol permittivity and Born charges by perturbation theory in VASP, 4 runs (32 atoms): 293 to 379 s each on 32 vCPUs (AMD EPYC, Intel Xeon).", "r²SCAN+rVV10 forces on displaced atoms in VASP, 11 runs (32 atoms): 215 to 491 s each on 32 vCPUs (AMD EPYC).", "r²SCAN+rVV10 relaxation under constant forces in VASP, 4 runs (32 atoms): 382 to 559 s each on 32 vCPUs (AMD EPYC, Intel Xeon).", "PBEsol relaxation under constant forces in VASP, 4 runs (32 atoms): 95 to 110 s each on 32 vCPUs (AMD EPYC, Intel Xeon).", "LDA relaxation in VASP, 2 runs (32 atoms): 90 to 135 s each on 32 vCPUs (AMD EPYC).", "LDA forces on displaced atoms in VASP, 11 runs (32 atoms): 53 to 268 s each on 32 vCPUs (AMD EPYC, Intel Xeon).", "LDA permittivity and Born charges by perturbation theory in VASP, 2 runs (32 atoms): 261 to 304 s each on 32 vCPUs (AMD EPYC).", "LDA relaxation under constant forces in VASP, 4 runs (32 atoms): 81 to 162 s each on 32 vCPUs (AMD EPYC).", "r²SCAN+rVV10 levels on a fine mesh in VASP (32 atoms): 166 s on 32 vCPUs (AMD EPYC).", "PBEsol levels on a fine mesh in VASP, 3 runs (32 atoms): 68 to 129 s each on 32 vCPUs (AMD EPYC, Intel Xeon).", "LDA levels on a fine mesh in VASP (32 atoms): 63 s on 32 vCPUs (Intel Xeon).", "HSE06 single point in VASP, 2 runs (32 atoms): 390 to 399 s each on 32 vCPUs (AMD EPYC).", "dielectric-dependent hybrid single point in VASP (32 atoms): 409 s on 32 vCPUs (Intel Xeon)."]}